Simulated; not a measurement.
{"formula": "Na3Y2PaSe6", "space_group": "C2/m", "property": "orbital make-up of the electronic states", "method": {"name": "r²SCAN+rVV10, with Löwdin's projections of the states", "program": "our DFT code", "known_error": "In our tests on 61 crystals, our DFT code and VASP agreed within 0.05 eV on a centre and 1 point on a share nine times in ten, but another choice of orbitals often changes a share by 10 to 60% of itself, and typically moves a centre by 0.1 eV, or by 0.3 for an early metal's d and 0.7 for a metal's p."}, "notes": ["Our DFT code projects the states on free atoms' orbitals, made orthogonal by Löwdin's method, and our own script averages over energy, so counts and shares are approximate.", "A shell's centre is the mean energy of the middle 80% of its filled states, over all its element's atoms, and its marks are the means around their 10% and 90% points. Its count includes its share of the bonds, so a formally empty shell has one too.", "Energies are from the Fermi level, and states are counted down to −12 eV, or −17 for Y 4d, Pa 6d and Se 4p. A shell may have gaps between its marks, so its centre is a mean and needn't be a level. Weight in a distant band can pull a mark far out, and the centre too.", "In reality the 5f states of Pa are much changed by spin–orbit coupling and by correlation, which are left out, so their figures are only a rough guide.", "Densities of states are of both spins, and are converged to about 5%, except beside narrow peaks and in dips. Those at the Fermi level are averaged over about 0.1 eV, so beside a steep edge they take in its tail.", "The rest of the states lies in shells that aren't named, such as most elements' outer s, or in no orbital, as between the atoms. Most metals' empty p shells aren't projected on, so their neighbours' counts and shares take in part of that weight.", "The d shells of Y and Pa are wide enough to take in part of the neighbours' states, so their weight in the filled states and at the Fermi level can be too high.", "These states are calculated without spin–orbit coupling, which would split Se 4p.", "The remaining notes are on the crystal's structure and ground state.", "Few compounds of Pa have been made, so a missing competing phase is likelier than usual.", "A partly filled 5f shell has several states in r²SCAN, and a calculation can end in one that is up to 0.1 eV per atom above the lowest, with another gap and another ranking of the magnetic orders.", "r²SCAN puts the filled 5f levels of protactinium too high and the empty ones too low, which can close a gap.", "r²SCAN+rVV10 can give a metal moments that are too large, or that the real one lacks, and can choose the wrong order."], "caution": "The crystal's structure or ground state is in some doubt; see the notes after the results.", "structure": {"cell": {"a": 7.134, "b": 12.375, "c": 7.296, "beta": 109.04}, "sites": [["Na", "2a", 0, 0, 0], ["Na", "4g", 0, 0.333, 0], ["Y", "4h", 0, 0.1656, 0.5], ["Pa", "2d", 0, 0.5, 0.5], ["Se", "4i", 0.2441, 0, 0.7378], ["Se", "8j", 0.2462, 0.3319, 0.7366]], "relaxed_in": "r²SCAN+rVV10", "starting_structure": "a calculated one from the Alexandria database"}, "values": {"filled_shells": {"Y 4d": {"electrons_per_atom": 1.8, "centre_eV": null, "lower_mark_eV": null, "upper_mark_eV": -1.5}, "Pa 6d": {"electrons_per_atom": 2.4, "centre_eV": null, "lower_mark_eV": null, "upper_mark_eV": -2.6}, "Pa 5f": {"electrons_per_atom": 1.9, "centre_eV": -1.35, "lower_mark_eV": -3.9, "upper_mark_eV": -0.1}, "Se 4p": {"electrons_per_atom": 4.8, "centre_eV": -4.12, "lower_mark_eV": -5.3, "upper_mark_eV": -3.1}}, "states_at_the_fermi_level_per_eV_per_atom": 0.41, "mean_states_per_eV_per_atom_in_ranges_from_the_fermi_level": {"−1.5 to 0 eV": 0.11, "−0.3 to 0 eV": 0.27, "0 to 0.3 eV": 0.51, "0 to 1.5 eV": 0.94}, "shares_at_the_fermi_level_percent": {"Pa 5f": 48, "Y 4d": 30, "Pa 6d": 10, "Se 4p": 7, "the rest": 5}, "states_at_the_fermi_level_per_eV_per_atom_of_its_element": {"Y 4d": 0.73, "Pa 6d": 0.48, "Pa 5f": 2.38, "Se 4p": 0.056}}, "ground_state": {"method": "r²SCAN+rVV10", "program": "our DFT code", "energy_above_hull_meV_per_atom": 32, "magnetic_order": "antiferromagnetic"}, "notes_on_the_results": {"notes": ["Part of Y 4d lies far down, among the s bands, which pull its lower mark down to −11.9 eV, and can pull its centre too, which comes out at −4.72 eV, so neither is given as a value.", "Part of Pa 6d lies far down, among the s bands, which pull its lower mark down to −14.2 eV, and can pull its centre too, which comes out at −5.58 eV, so neither is given as a value.", "Within 1.5 eV of the Fermi level the density of states, per eV and atom and averaged over about 0.1 eV, is highest (1.72) at +1.20 eV. It stays above half of that from +0.88 to +1.38 eV. Unaveraged, it is under 0.002, as in a gap or a very light band, from about −2.68 to −0.68 eV.", "The remaining notes are on the crystal's structure and ground state.", "The ground state's moments on protactinium are the spins alone, without the orbital moments that spin–orbit coupling brings. The real moments on protactinium, and their order, may be quite different, or they may vanish."]}, "run_times": {"this_property": ["Our DFT code, r²SCAN+rVV10 single point with density of states (24 atoms, 108 k-points, 605-point k-mesh for the density of states, spin-polarised): 6.5 min on 16 vCPUs (Intel Xeon)."]}}